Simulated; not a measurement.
{"formula": "HfNbGeC", "space_group": "P-3m1", "property": "relaxed structure and formation energy", "method": {"name": "r²SCAN", "program": "dft", "known_error": "On alloys and other crystals with few anions or none in our tests, it missed measured formation enthalpies by 0.05 eV per atom and volumes by 1.5% on average. Its competing phases and elements may have used any of our builds. Put on one zero, their energies agreed within 0.13 meV per atom in nine of ten, but about one magnetic run in fifty ended in another state."}, "notes": ["A learned potential took the relaxation's first steps, and DFT finished it. No distortion of lower symmetry was looked for, except any that an order of spins or orbitals brings, so the crystal may be unstable against one.", "The values with spin–orbit coupling rest on a further run, with no atom moved. All the others leave it out.", "The hull is built from a list of measured and predicted phases of these elements, in the same method. Most of those were relaxed by a learned potential and then loosely by DFT, which in a few left the potential's cell as it was.", "In our tests the cohesive energies of 22 transition metals missed by 0.4 eV per atom on average, and a compound carries its elements' errors in proportion.", "The states at the Fermi level are averaged over about 0.1 eV.", "A label such as C1 counts that element's sites, in the structure's order.", "Our list of phases has no other structure of this formula, so none was compared."], "values": {"formation_energy_eV_per_atom": -0.74, "energy_above_hull_meV_per_atom": 55, "cohesive_energy_eV_per_atom": 6.81, "band_gap_eV": 0.0, "states_at_fermi_level_per_eV_per_atom": 0.35, "unenhanced_sommerfeld_coefficient_mJ_per_K2_per_mol_of_atoms": 0.83, "density_g_per_cm3": 9.8, "volume_Å3_per_atom": 15.08, "magnetic_order": "none", "formation_energy_with_spin_orbit_eV_per_atom": -0.741, "band_gap_with_spin_orbit_eV": 0.0, "states_at_fermi_level_with_spin_orbit_per_eV_per_atom": 0.36, "dimensions_of_bonding": 3, "is_polar": false, "nearest_neighbours_Å": {"Nb–C": 2.21, "Hf–C": 2.27, "Nb–Ge": 2.75}, "neighbours": {"Hf": "3 C at 2.27 Å, 3 Ge at 2.82 Å and 9 Hf (3 at 3.16 and 6 at 3.27 Å)", "Nb": "3 C at 2.21 Å, 3 Ge at 2.75 Å and 9 Nb (3 at 2.98 and 6 at 3.27 Å)", "Ge": "3 Nb at 2.75 Å and 3 Hf at 2.82 Å", "C1": "6 Hf at 2.27 Å [CHf₆ octahedron]", "C2": "6 Nb at 2.21 Å [CNb₆ octahedron, angles 85 to 95°]"}, "shortest_distances_of_other_pairs_Å": {"Ge–Ge": 3.27}, "lowest_mixture_of_other_formulas": [{"formula": "Hf5NbC6", "space_group": "C2/m", "share_of_atoms": 0.375, "formation_energy_eV_per_atom": -1.027, "structure_is_from": "Alexandria"}, {"formula": "Hf3Nb2Ge3C", "space_group": "P6_3/mcm", "share_of_atoms": 0.281, "formation_energy_eV_per_atom": -0.853, "structure_is_from": "our own calculations"}, {"formula": "Nb5Ge3C", "space_group": "P6_3/mcm", "share_of_atoms": 0.281, "formation_energy_eV_per_atom": -0.606, "structure_is_from": "OQMD"}, {"formula": "Ge", "share_of_atoms": 0.062}], "energy_above_that_mixture_meV_per_atom": 55}, "structure": {"cell": {"a": 3.27, "c": 13.025}, "sites": [["Hf", "2d", "1/3", "2/3", 0.0972], ["Nb", "2d", "1/3", "2/3", 0.4116], ["Ge", "2d", "1/3", "2/3", 0.7417], ["C", "1a", 0, 0, 0], ["C", "1b", 0, 0, 0.5]], "relaxed_in": "r²SCAN", "before_relaxation": {"source": "a calculated one from the Open Quantum Materials Database", "space_group": "P-3m1", "cell": {"a": 3.269, "c": 13.192}, "sites": [["Hf", "2d", "1/3", "2/3", 0.0958], ["Nb", "2d", "1/3", "2/3", 0.4118], ["Ge", "2d", "1/3", "2/3", 0.7422], ["C", "1a", 0, 0, 0], ["C", "1b", 0, 0, 0.5]]}}, "notes_on_the_results": {"notes": ["Through its 3 C, Hf shares edges with 3 Hf, and corners with 9 Hf (Hf–C–Hf 92 to 180°). Through its 3 C, Nb shares edges with 3 Nb, and corners with 9 Nb (Nb–C–Nb 95 to 180°). That count leaves out Ge.", "The formation energy is relative to hcp Hf, bcc Nb, diamond Ge and graphite.", "No lower state came from starting with parallel or opposed spins."]}, "run_times": {"relaxation_and_ground_state": ["The learned potential PET-MAD, first guess at the structure, which DFT may not use (8 atoms): 12 s on 4 vCPUs (AMD EPYC).", "r²SCAN single point, 8 runs: from 10 s (8 atoms, 98 k-points, spin-polarised) to 34 s (16 atoms, 144 k-points, spin-polarised, light settings) on 4 vCPUs (AMD EPYC), summing to 2.3 min.", "r²SCAN single point, 2 runs (16 atoms, 144 k-points, spin-polarised, light settings): 16 to 18 s each on 16 vCPUs (AMD EPYC).", "r²SCAN relaxation (8 atoms, 363 k-points, 5 steps): 19 s on 4 vCPUs (AMD EPYC).", "r²SCAN relaxation (8 atoms, 900 k-points, 5 steps): 13 s on 16 vCPUs (AMD EPYC).", "r²SCAN single point with band energies (8 atoms, 432 k-points, bands at 221 k-points): 8 s on 16 vCPUs (AMD EPYC).", "r²SCAN single point with density of states (8 atoms, 225 k-points, 1,800-point k-mesh for the density of states): 20 s on 4 vCPUs (AMD EPYC).", "r²SCAN+SOC single point with density of states (8 atoms, 225 k-points, 1,800-point k-mesh for the density of states): 21 s on 16 vCPUs (AMD EPYC).", "Together these used 33 vCPU-minutes."]}}